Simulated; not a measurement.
{"formula": "CaZn2As2", "space_group": "P-3m1", "property": "surface energy and band edges", "of": {"face": "(1 0 -1 1)", "termination": "Zn, with As at 0.71 Å beneath it as cut"}, "method": {"name": "r²SCAN on a slab, with HSE06 for the band edges that are marked so", "program": "dft", "known_error": "In our tests on ten faces, ionisation energies were on average 0.4 eV off in HSE06 and 0.8 in r²SCAN, and up to 1.1 and 1.7 too low (MgO), and seven faces' affinities 0.3 and 0.4 eV off on average, and up to 0.9 and 1.2; the surface energy is untested."}, "notes": ["The slab is bare and stoichiometric. A learned potential (PET-OMat) chose its cut and starting positions, from which r²SCAN relaxed it, with its middle held. A reconstruction may have been missed."], "structure": {"cell": {"a": 4.146, "c": 6.99}, "sites": [["Ca", "1a", 0, 0, 0], ["Zn", "2d", "1/3", "2/3", 0.3691], ["As", "2d", "1/3", "2/3", 0.7404]], "relaxed_in": "r²SCAN", "starting_structure": "a measured one from the Crystallography Open Database", "slab": {"atoms": 35, "thickness_A": 22.4, "surface_cell": {"a": 4.15, "b": 8.13, "gamma": 75.2}}}, "values": {"surface_energy_J_per_m2": 0.48, "ionisation_energy_eV": 3.92, "electron_affinity_eV": 3.05, "ionisation_energy_hse06_eV": 4.07, "electron_affinity_hse06_eV": 2.78, "gap_at_face_eV": 0.87, "tensile_surface_stress_averaged_over_directions_N_per_m": 0.5, "outer_atoms_move_out_from_slab_middle_A": {"Zn": -0.54}}, "ground_state": {"method": "r²SCAN", "program": "dft", "energy_above_hull_meV_per_atom": 0, "magnetic_order": "none"}, "notes_on_the_results": {"notes": ["The cut breaks 6.1 Ca–As (3.00 Å) and 6.1 Zn–As (2.51 Å) bonds per nm², besides 3.1 Zn–Zn (3.01 Å) contacts, for the two new faces together.", "The remaining notes are on the crystal's structure and ground state.", "At its size, the gap in r²SCAN is typically 20 to 40% too narrow, by our tests, and can be under half the real one."]}, "run_times": {"this_property": ["The learned potential PET-OMat, first guess at the structure, which DFT may not use (5 atoms): 7 s on 4 vCPUs (AMD EPYC).", "The learned potential PET-OMat, screening and relaxations of candidate slabs, 3 runs (at most 128 atoms): from 30 s (1 face) to 2.5 min (12 faces) on 16 vCPUs, summing to 3.7 min.", "r²SCAN relaxation in a fixed cell (10 atoms, 36 k-points, cell with vacuum, 3 steps): 9 s on 4 vCPUs (AMD EPYC).", "r²SCAN relaxation in a fixed cell, 7 runs (cell with vacuum): from 9 s (15 atoms, 36 k-points, 2 steps) to 86 s (80 atoms, 9 k-points, 4 steps) on 16 vCPUs (AMD EPYC), summing to 4.3 min.", "r²SCAN single point, 9 runs: from 6 s (5 atoms, 245 k-points) to 44 s (30 atoms, 8 k-points, cell with vacuum) on 4 vCPUs (AMD EPYC), summing to 2.5 min.", "r²SCAN single point, 7 runs (cell with vacuum): from 17 s (30 atoms, 21 k-points) to 56 s (80 atoms, 12 k-points) on 16 vCPUs (AMD EPYC), summing to 3.7 min.", "r²SCAN single point with band energies, 3 runs: from 7 s (5 atoms, 240 k-points, bands at 1 k-point) to 23 s (15 atoms, 49 k-points, bands at 16 k-points, cell with vacuum) on 4 vCPUs (AMD EPYC), summing to 38 s.", "r²SCAN single point with band energies, 3 runs (cell with vacuum): from 54 s (40 atoms, 21 k-points, bands at 21 k-points) to 2.0 min (80 atoms, 12 k-points, bands at 14 k-points) on 16 vCPUs (AMD EPYC), summing to 4.0 min.", "HSE06 single point with band energies (5 atoms, 196 k-points, bands at 1 k-point): 59 s on 16 vCPUs (Intel Xeon).", "HSE06 single point, 3 runs (cell with vacuum): from 32 s (10 atoms, 16 k-points) to 28 min (30 atoms, 8 k-points) on 16 vCPUs (AMD EPYC), summing to 38 min.", "HSE06 single point (60 atoms, 4 k-points, cell with vacuum): 2.2 h on 32 vCPUs (AMD EPYC).", "Together these used 86 vCPU-hours.", "These runs were for 4 cuts of its faces together."]}}